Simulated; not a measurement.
{"formula": "YCuAu4Zn2", "space_group": "R-3m", "property": "orbital make-up of the electronic states", "method": {"name": "r²SCAN, with Löwdin's projections of the states", "program": "our DFT code", "known_error": "In our tests on 61 crystals, our DFT code and VASP agreed within 0.05 eV on a centre and 1 point on a share nine times in ten, but another choice of orbitals often changes a share by 10 to 60% of itself, and typically moves a centre by 0.1 eV, or by 0.3 for an early metal's d and 0.7 for a metal's p."}, "notes": ["Our DFT code projects the states on free atoms' orbitals, made orthogonal by Löwdin's method, and our own script averages over energy, so counts and shares are approximate.", "A shell's centre is the mean energy of the middle 80% of its filled states, over all its element's atoms, and its marks are the means around their 10% and 90% points. Its count includes its share of the bonds, so a formally empty shell has one too.", "In our tests against measurement (in arXiv:1505.05245 and arXiv:2007.11150), r²SCAN put the d states of Zn and Cd 1.6 to 3.2 eV too high.", "Energies are from the Fermi level, and states are counted down to −12 eV, or −17 for Y 4d and Zn 3d. A shell may have gaps between its marks, so its centre is a mean and needn't be a level. Weight in a distant band can pull a mark far out, and the centre too.", "Densities of states are of both spins, and are converged to about 5%, except beside narrow peaks and in dips. Those at the Fermi level are averaged over about 0.1 eV, so beside a steep edge they take in its tail.", "The d shell of Y is wide enough to take in part of the neighbours' states, so its weight in the filled states and at the Fermi level can be too high.", "These states are calculated without spin–orbit coupling, which would split Au 5d."], "caution": "Some of these results are doubtful; see the notes after them.", "structure": {"cell": {"a": 4.383, "c": 25.537}, "sites": [["Y", "3a", 0, 0, 0], ["Cu", "3b", 0, 0, 0.5], ["Au", "6c", 0, 0, 0.131], ["Au", "6c", 0, 0, 0.3974], ["Zn", "6c", 0, 0, 0.2397]], "relaxed_in": "r²SCAN", "starting_structure": "a calculated one from the Alexandria database"}, "values": {"filled_shells": {"Y 4d": {"electrons_per_atom": 2.2, "centre_eV": -2.61, "lower_mark_eV": -6.3, "upper_mark_eV": -0.3}, "Cu 3d": {"electrons_per_atom": 9.8, "centre_eV": -2.63, "lower_mark_eV": -4.7, "upper_mark_eV": -1.9}, "Au 5d": {"electrons_per_atom": 9.7, "centre_eV": -4.97, "lower_mark_eV": -6.6, "upper_mark_eV": -3.4}, "Zn 3d": {"electrons_per_atom": 10.0, "centre_eV": -7.69, "lower_mark_eV": -7.9, "upper_mark_eV": -6.5}}, "states_at_the_fermi_level_per_eV_per_atom": 0.37, "mean_states_per_eV_per_atom_in_ranges_from_the_fermi_level": {"−1.5 to 0 eV": 0.35, "−0.3 to 0 eV": 0.33, "0 to 0.3 eV": 0.38, "0 to 1.5 eV": 0.36}, "shares_at_the_fermi_level_percent": {"Y 4d": 28, "Au 5d": 11, "Cu 3d": 3, "the rest": 57}, "states_at_the_fermi_level_per_eV_per_atom_of_its_element": {"Y 4d": 0.84, "Cu 3d": 0.1, "Au 5d": 0.08, "Zn 3d": 0.006}}, "ground_state": {"method": "r²SCAN", "program": "our DFT code", "energy_above_hull_meV_per_atom": 63, "magnetic_order": "none"}, "notes_on_the_results": {"notes": ["Within 1.5 eV of the Fermi level the density of states, per eV and atom and averaged over about 0.1 eV, is highest (0.42) at +1.45 eV. Within 1.5 eV of the Fermi level it is lowest (0.31) at −0.20 eV.", "The rest of the states lies in shells that aren't named, such as most elements' outer s, or in no orbital, as between the atoms. At the Fermi level it is so large that the named shells are a poor description. Most metals' empty p shells aren't projected on, so their neighbours' counts and shares take in part of that weight."]}, "run_times": {"this_property": ["Our DFT code, r²SCAN single point with density of states (8 atoms, 10×10×10 k-mesh, 18×18×18 k-mesh for the density of states): 30 s on 16 vCPUs (AMD EPYC)."]}}